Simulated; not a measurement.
{"material": "Sr(111) on Li₂O(111) (antifluorite structure)", "family": "metal films on oxides and halides", "design": {"metal": "Sr(111)", "substrate": "Li2O(111)"}, "interface": "Sr(111) on Li₂O(111) (antifluorite structure)", "metal_structure": "fcc", "model": "A clean film on a clean face, at 0 K. It is strained to a common cell with at least six of its atoms to a layer, and never to a smaller one or a multiple of that, even where the two lattices match, so it usually meets the face at many different sites. The work of adhesion is the work to part them, or twice the metal's surface energy if that is less. The contact angle follows from it by the Young–Dupré equation.", "method": "r²SCAN+rVV10 with PAW at 450 eV, in the DFT code. The learned potential PET-MAD searched for the face's reconstruction and the film's placing, and DFT relaxed the lowest that it found, with the ceramic's lower half held and the film's outer layers rigid. There is no dipole correction. Each material's crystal and surface energy, and an insulator's band edges, were calculated once beforehand, and aren't among this design's timed runs.", "check_against_measurements": {"summary": "The work of adhesion was compared with published wetting, mostly read at second hand (Harding 1970, Ogino 1973, Li 1992, Gladkikh 2015, and others). Nearly all is of liquid drops, whose works were divided by 0.78, the median ratio of the liquids' measured tensions to the calculated surface energies. On 46 pairs, changes were 0.73 J/m² off, against 0.84 for predicting none, but changes of substrate alone were no better than predicting none, and Fe, Co and Ni on silica came out about 1 J/m² too low. So the least change is supported only for a change of metal. A single contact angle, fitted to all pairs, does better, at 0.60. Pairs that reacted in the laboratory were left out, though some are allowed here, such as Ti on MgO. The angle was not scored, and the height and the barrier are unchecked. Three pairs that were found later, on Y₂O₃ and BaTiO₃, were missed by 0.4 to 0.6 J/m², and leave those figures nearly as they are. Only 16 of the listed crystals were compared, so the rest are unchecked, as are films of Sb, Bi and compounds.", "properties": {"work of adhesion": {"bar": "missed, with an error in a change of 0.73 J/m² where at most 0.45 was allowed, and 73% of signs right where 80% were needed", "least_change_taken_as_resolved": "0.8 J/m²"}}, "failed": {"a work of adhesion's change between two substrates": "an error in a change of 0.68 J/m², against a bar of 0.45 and 0.60 for predicting no change"}}, "work_of_adhesion_J_per_m2": 0.26, "work_to_part_J_per_m2": 0.26, "work_to_part_before_sides_relax_J_per_m2": 0.39, "work_to_part_by_PET_MAD_J_per_m2": 0.2, "given_back_as_sides_relax_J_per_m2": {"film": 0.03, "ceramic": 0.11}, "contact_angle_degrees": 114, "metal_surface_energy_J_per_m2": 0.43, "ceramic_surface_energy_mean_of_both_faces_J_per_m2": 0.76, "first_layer_above_highest_ceramic_atom_angstrom": 3.06, "first_layer_to_nearest_ceramic_atom": {"Sr–Li": {"least_angstrom": 3.1, "mean_angstrom": 3.45, "film_atoms": 7, "film_atoms_near_the_least": 2, "near_means_within_angstrom": 0.35}, "Sr–O": {"least_angstrom": 2.53, "mean_angstrom": 3.86, "film_atoms": 7, "film_atoms_near_the_least": 1, "near_means_within_angstrom": 0.35}}, "in_the_top_angstrom_of_a_cell_of_the_bare_face": "1 Li and 1 O", "area_angstrom2": 108.1, "film_principal_strains": [-0.0153, -0.0153], "angle_as_laid_between_film_shortest_in_plane_bond_and_face_shortest_repeat_degrees": 10.9, "k_mesh": [3, 3, 1], "electron_barrier_with_HSE06_edges_eV": 3.49, "ceramic_HSE06_gap_on_its_mesh_eV": 6.67, "barrier_range_over_the_middle_atoms_eV": 0.6, "barrier_definition": "The bulk's HSE06 conduction edge, lined up on the electrostatic potential at the slab's middle atoms, less the slab's r²SCAN+rVV10 Fermi level. The range is the span of those atoms' line-ups. That span is between single sites of a thin, relaxed slab, and isn't the mean's error. In 173 test designs the innermost atoms alone moved the mean by at most about 0.25 eV.", "bulk_HSE06_and_r2SCAN_edges_seconds_on_16_CPUs": 6, "structure_relaxed_by_PET_MAD": {"cell_angstrom": [[-9.677, 5.587, 0.0], [-9.677, -5.587, 0.0], [0.0, 0.0, 33.773]], "elements": ["Li", "Li", "Li", "Li", "Li", "Li", "Li", "Li", "Li", "Li", "Li", "Li", "O", "O", "O", "O", "O", "O", "O", "O", "O", "O", "O", "O", "Li", "Li", "Li", "Li", "Li", "Li", "Li", "Li", "Li", "Li", "Li", "Li", "Li", "Li", "Li", "Li", "Li", "Li", "Li", "Li", "Li", "Li", "Li", "Li", "O", "O", "O", "O", "O", "O", "O", "O", "O", "O", "O", "O", "Li", "Li", "Li", "Li", "Li", "Li", "Li", "Li", "Li", "Li", "Li", "Li", "Li", "Li", "Li", "Li", "Li", "Li", "Li", "Li", "Li", "Li", "Li", "Li", "O", "O", "O", "O", "O", "O", "O", "O", "O", "O", "O", "O", "Li", "Li", "Li", "Li", "Li", "Li", "Li", "Li", "Li", "Li", "Li", "Li", "Li", "Li", "Li", "Li", "Li", "Li", "Li", "Li", "Li", "Li", "Li", "Li", "O", "O", "O", "O", "O", "O", "O", "O", "O", "O", "O", "O", "Li", "Li", "Li", "Li", "Li", "Li", "Li", "Li", "Li", "Li", "Li", "Li", "Sr", "Sr", "Sr", "Sr", "Sr", "Sr", "Sr", "Sr", "Sr", "Sr", "Sr", "Sr", "Sr", "Sr", "Sr", "Sr", "Sr", "Sr", "Sr", "Sr", "Sr", "Sr", "Sr", "Sr", "Sr", "Sr", "Sr", "Sr"], "positions_angstrom": [[-12.908, 1.859, 5.5], [-9.682, 1.859, 5.5], [-8.069, 4.652, 5.5], [-8.069, -0.935, 5.5], [-6.456, 1.859, 5.5], [-14.521, -0.935, 5.5], [-4.844, -0.935, 5.5], [-3.231, 1.859, 5.5], [-11.295, -0.935, 5.5], [-11.295, 4.652, 5.5], [-9.682, -3.728, 5.5], [-16.134, 1.859, 5.5], [-14.519, 0.928, 6.133], [-11.294, 0.928, 6.133], [-9.681, 3.721, 6.133], [-9.681, -1.866, 6.133], [-8.068, 0.928, 6.133], [-6.455, 3.721, 6.133], [-6.455, -1.866, 6.133], [-4.842, 0.928, 6.133], [-12.906, -1.866, 6.133], [-12.906, 3.721, 6.133], [-1.616, 0.928, 6.133], [-17.745, 0.928, 6.133], [-16.133, -0.002, 6.797], [-12.908, -0.002, 6.797], [-11.295, 2.791, 6.797], [-11.295, -2.796, 6.797], [-9.682, -0.002, 6.797], [-8.069, 2.791, 6.797], [-8.069, -2.796, 6.797], [-6.456, -0.002, 6.797], [-4.843, 2.791, 6.797], [-4.843, -2.796, 6.797], [-3.23, -0.002, 6.797], [-0.005, -0.002, 6.797], [-14.516, 0.929, 8.118], [-11.29, 0.929, 8.118], [-9.677, 3.723, 8.118], [-9.677, -1.864, 8.118], [-8.065, 0.929, 8.118], [-6.452, 3.723, 8.118], [-6.452, -1.864, 8.118], [-4.839, 0.929, 8.118], [-12.903, -1.864, 8.118], [-12.903, 3.723, 8.118], [-1.613, 0.929, 8.118], [-17.742, 0.929, 8.118], [-16.127, 0.0, 8.782], [-12.901, 0.0, 8.782], [-11.288, 2.794, 8.782], [-11.288, -2.793, 8.782], [-9.675, 0.0, 8.782], [-8.062, 2.794, 8.782], [-8.062, -2.793, 8.782], [-6.45, 0.0, 8.782], [-14.514, -2.793, 8.782], [-14.514, 2.794, 8.782], [-3.224, 0.0, 8.782], [-19.352, 0.0, 8.782], [-12.903, 1.862, 9.442], [-9.677, 1.862, 9.442], [-8.064, 4.656, 9.442], [-8.064, -0.931, 9.442], [-6.452, 1.862, 9.442], [-14.516, -0.931, 9.442], [-4.839, -0.931, 9.442], [-3.226, 1.862, 9.442], [-11.29, -0.931, 9.442], [-1.613, -0.931, 9.442], [-9.677, -3.725, 9.442], [-6.452, -3.725, 9.442], [-16.125, -0.0, 10.744], [-12.896, 0.032, 10.745], [-11.285, 2.787, 10.748], [-11.266, -2.815, 10.745], [-9.679, -0.002, 10.745], [-8.062, 2.801, 10.747], [-8.074, -2.796, 10.738], [-6.45, 0.01, 10.738], [-4.868, 2.784, 10.744], [-4.831, -2.8, 10.738], [-3.226, 0.003, 10.745], [-0.008, -0.001, 10.748], [-12.893, 1.859, 11.438], [-9.682, 1.858, 11.441], [-17.732, -0.934, 11.44], [-8.075, -0.933, 11.42], [-6.45, 1.872, 11.438], [-14.491, -0.942, 11.481], [-4.833, -0.919, 11.42], [-12.904, -3.7, 11.482], [-11.309, -0.946, 11.484], [-11.289, 4.664, 11.441], [-9.682, -3.729, 11.438], [-16.118, 1.854, 11.419], [-14.501, 0.919, 12.074], [-11.276, 0.915, 12.089], [-9.676, 3.725, 12.07], [-9.695, -1.867, 12.077], [-8.077, 0.936, 12.051], [-16.12, -1.842, 12.086], [-6.452, -1.861, 12.024], [-4.834, 0.95, 12.076], [-12.902, -1.862, 11.913], [-3.215, -1.85, 12.051], [-11.31, -4.658, 12.088], [-8.059, -4.668, 12.048], [-12.885, 1.891, 13.377], [-9.682, 1.869, 13.413], [-17.742, -0.937, 13.41], [-8.064, -0.941, 13.339], [-6.481, 1.868, 13.376], [-14.487, -0.932, 13.52], [-4.847, -0.926, 13.34], [-12.913, -3.701, 13.523], [-11.31, -0.953, 13.528], [-1.605, -0.928, 13.412], [-9.662, -3.755, 13.376], [-6.436, -3.716, 13.337], [-14.496, 0.961, 14.083], [-11.269, 0.937, 14.124], [-9.674, 3.726, 14.096], [-9.657, -1.894, 14.092], [-8.067, 0.919, 14.05], [-16.138, -1.847, 14.12], [-6.45, -1.86, 14.0], [-4.871, 0.934, 14.091], [-12.898, -1.858, 14.681], [-3.234, -1.851, 14.052], [-11.293, -4.674, 14.121], [-8.047, -4.653, 14.048], [-16.122, 0.07, 14.669], [-12.883, 0.181, 14.812], [-11.309, 2.83, 14.722], [-11.145, -2.9, 14.809], [-9.618, -0.037, 14.674], [-8.081, 2.764, 14.717], [-8.014, -2.803, 14.58], [-6.481, -0.035, 14.584], [-14.676, -2.858, 14.811], [-4.854, -2.747, 14.596], [-3.285, -0.03, 14.68], [-9.636, -5.588, 14.718], [-21.147, -0.238, 17.784], [-17.033, -1.093, 17.774], [-22.571, 3.73, 17.179], [-18.447, 2.967, 17.813], [-23.957, -3.494, 17.856], [-29.514, 1.356, 17.771], [-25.288, 0.543, 17.822], [-23.01, 1.356, 21.226], [-18.858, 0.538, 21.265], [-14.72, -0.279, 21.229], [-20.281, 4.536, 21.217], [-25.791, -1.852, 21.278], [-21.64, -2.634, 21.274], [-27.181, 2.126, 21.264], [-24.871, 2.924, 24.771], [-20.724, 2.126, 24.771], [-16.576, 1.327, 24.771], [-12.429, 0.529, 24.771], [-27.636, -0.269, 24.771], [-23.489, -1.067, 24.771], [-19.341, -1.865, 24.771], [-21.184, -0.269, 28.273], [-17.037, -1.067, 28.273], [-22.567, 3.722, 28.273], [-18.42, 2.924, 28.273], [-23.949, -3.462, 28.273], [-29.479, 1.327, 28.273], [-25.332, 0.529, 28.273]]}, "structure_relaxed_by_DFT": {"cell_angstrom": [[-9.677, 5.587, 0.0], [-9.677, -5.587, 0.0], [0.0, 0.0, 33.773]], "elements": ["Li", "Li", "Li", "Li", "Li", "Li", "Li", "Li", "Li", "Li", "Li", "Li", "O", "O", "O", "O", "O", "O", "O", "O", "O", "O", "O", "O", "Li", "Li", "Li", "Li", "Li", "Li", "Li", "Li", "Li", "Li", "Li", "Li", "Li", "Li", "Li", "Li", "Li", "Li", "Li", "Li", "Li", "Li", "Li", "Li", "O", "O", "O", "O", "O", "O", "O", "O", "O", "O", "O", "O", "Li", "Li", "Li", "Li", "Li", "Li", "Li", "Li", "Li", "Li", "Li", "Li", "Li", "Li", "Li", "Li", "Li", "Li", "Li", "Li", "Li", "Li", "Li", "Li", "O", "O", "O", "O", "O", "O", "O", "O", "O", "O", "O", "O", "Li", "Li", "Li", "Li", "Li", "Li", "Li", "Li", "Li", "Li", "Li", "Li", "Li", "Li", "Li", "Li", "Li", "Li", "Li", "Li", "Li", "Li", "Li", "Li", "O", "O", "O", "O", "O", "O", "O", "O", "O", "O", "O", "O", "Li", "Li", "Li", "Li", "Li", "Li", "Li", "Li", "Li", "Li", "Li", "Li", "Sr", "Sr", "Sr", "Sr", "Sr", "Sr", "Sr", "Sr", "Sr", "Sr", "Sr", "Sr", "Sr", "Sr", "Sr", "Sr", "Sr", "Sr", "Sr", "Sr", "Sr", "Sr", "Sr", "Sr", "Sr", "Sr", "Sr", "Sr"], "positions_angstrom": [[-12.908, 1.859, 5.5], [-9.682, 1.859, 5.5], [-8.069, 4.652, 5.5], [-8.069, -0.935, 5.5], [-6.456, 1.859, 5.5], [-14.521, -0.935, 5.5], [-4.844, -0.935, 5.5], [-3.231, 1.859, 5.5], [-11.295, -0.935, 5.5], [-11.295, 4.652, 5.5], [-9.682, -3.728, 5.5], [-16.134, 1.859, 5.5], [-14.519, 0.928, 6.133], [-11.294, 0.928, 6.133], [-9.681, 3.721, 6.133], [-9.681, -1.866, 6.133], [-8.068, 0.928, 6.133], [-6.455, 3.721, 6.133], [-6.455, -1.866, 6.133], [-4.842, 0.928, 6.133], [-12.906, -1.866, 6.133], [-12.906, 3.721, 6.133], [-1.616, 0.928, 6.133], [-17.745, 0.928, 6.133], [-16.133, -0.002, 6.797], [-12.908, -0.002, 6.797], [-11.295, 2.791, 6.797], [-11.295, -2.796, 6.797], [-9.682, -0.002, 6.797], [-8.069, 2.791, 6.797], [-8.069, -2.796, 6.797], [-6.456, -0.002, 6.797], [-4.843, 2.791, 6.797], [-4.843, -2.796, 6.797], [-3.23, -0.002, 6.797], [-0.005, -0.002, 6.797], [-14.516, 0.929, 8.118], [-11.29, 0.929, 8.118], [-9.677, 3.723, 8.118], [-9.677, -1.864, 8.118], [-8.065, 0.929, 8.118], [-6.452, 3.723, 8.118], [-6.452, -1.864, 8.118], [-4.839, 0.929, 8.118], [-12.903, -1.864, 8.118], [-12.903, 3.723, 8.118], [-1.613, 0.929, 8.118], [-17.742, 0.929, 8.118], [-16.127, 0.0, 8.782], [-12.901, 0.0, 8.782], [-11.288, 2.794, 8.782], [-11.288, -2.793, 8.782], [-9.675, 0.0, 8.782], [-8.062, 2.794, 8.782], [-8.062, -2.793, 8.782], [-6.45, 0.0, 8.782], [-14.514, -2.793, 8.782], [-14.514, 2.794, 8.782], [-3.224, 0.0, 8.782], [-19.352, 0.0, 8.782], [-12.903, 1.862, 9.442], [-9.677, 1.862, 9.442], [-8.064, 4.656, 9.442], [-8.064, -0.931, 9.442], [-6.452, 1.862, 9.442], [-14.516, -0.931, 9.442], [-4.839, -0.931, 9.442], [-3.226, 1.862, 9.442], [-11.29, -0.931, 9.442], [-1.613, -0.931, 9.442], [-9.677, -3.725, 9.442], [-6.452, -3.725, 9.442], [-16.121, -0.002, 10.756], [-12.895, 0.023, 10.756], [-11.283, 2.788, 10.757], [-11.272, -2.809, 10.755], [-9.68, -0.003, 10.754], [-8.058, 2.802, 10.756], [-8.071, -2.795, 10.751], [-6.446, 0.01, 10.751], [-4.859, 2.789, 10.756], [-4.829, -2.8, 10.752], [-3.224, 0.007, 10.754], [-0.006, 0.0, 10.756], [-12.894, 1.86, 11.411], [-9.682, 1.858, 11.409], [-17.73, -0.934, 11.41], [-8.072, -0.934, 11.396], [-6.45, 1.872, 11.408], [-14.488, -0.942, 11.46], [-4.833, -0.918, 11.396], [-12.901, -3.694, 11.453], [-11.311, -0.945, 11.454], [-11.288, 4.666, 11.409], [-9.68, -3.729, 11.407], [-16.116, 1.854, 11.4], [-14.499, 0.914, 12.087], [-11.277, 0.912, 12.098], [-9.673, 3.726, 12.076], [-9.696, -1.864, 12.082], [-8.08, 0.931, 12.051], [-16.112, -1.843, 12.101], [-6.446, -1.862, 12.035], [-4.826, 0.956, 12.082], [-12.9, -1.86, 11.973], [-3.215, -1.843, 12.052], [-11.309, -4.651, 12.097], [-8.051, -4.672, 12.052], [-12.878, 1.907, 13.364], [-9.678, 1.868, 13.4], [-17.738, -0.938, 13.403], [-8.063, -0.943, 13.348], [-6.492, 1.853, 13.362], [-14.484, -0.942, 13.544], [-4.845, -0.91, 13.346], [-12.905, -3.692, 13.531], [-11.301, -0.949, 13.528], [-1.599, -0.924, 13.399], [-9.644, -3.757, 13.36], [-6.439, -3.72, 13.352], [-14.492, 0.968, 14.063], [-11.272, 0.942, 14.072], [-9.671, 3.727, 14.045], [-9.655, -1.89, 14.034], [-8.068, 0.918, 14.005], [-16.138, -1.856, 14.078], [-6.445, -1.863, 13.99], [-4.869, 0.933, 14.032], [-12.899, -1.861, 14.57], [-3.226, -1.843, 14.003], [-11.282, -4.666, 14.072], [-8.043, -4.654, 14.006], [-16.129, 0.064, 14.705], [-12.881, 0.202, 14.786], [-11.294, 2.833, 14.727], [-11.109, -2.9, 14.789], [-9.616, -0.029, 14.7], [-8.082, 2.765, 14.732], [-8.015, -2.805, 14.634], [-6.484, -0.033, 14.639], [-14.695, -2.895, 14.793], [-4.845, -2.732, 14.615], [-3.272, -0.025, 14.697], [-9.635, -5.59, 14.732], [-21.158, -0.252, 17.955], [-17.042, -1.111, 17.95], [-22.57, 3.729, 17.099], [-18.434, 2.948, 18.028], [-23.981, -3.488, 17.918], [-29.515, 1.356, 17.943], [-25.306, 0.536, 18.044], [-23.0, 1.378, 21.287], [-18.836, 0.519, 21.38], [-14.705, -0.302, 21.269], [-20.315, 4.527, 21.278], [-25.787, -1.864, 21.387], [-21.656, -2.617, 21.365], [-27.209, 2.102, 21.383], [-24.867, 2.929, 24.833], [-20.72, 2.13, 24.833], [-16.572, 1.332, 24.833], [-12.425, 0.534, 24.833], [-27.632, -0.264, 24.833], [-23.485, -1.062, 24.833], [-19.337, -1.86, 24.833], [-21.18, -0.264, 28.335], [-17.033, -1.062, 28.335], [-22.563, 3.727, 28.335], [-18.416, 2.928, 28.335], [-23.945, -3.457, 28.335], [-29.475, 1.332, 28.335], [-25.328, 0.534, 28.335]]}, "run_times": ["search of a film's placings with PET-MAD (172 atoms): 227 s on 16 vCPUs (Intel Xeon).", "r²SCAN+rVV10 relaxation of a slab, 5 runs (28 to 172 atoms): 19 to 842 s each on 16 vCPUs (AMD EPYC, Intel Xeon).", "r²SCAN+rVV10 levels of a slab (172 atoms): 129 s on 16 vCPUs (AMD EPYC)."]}